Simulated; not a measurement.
{"formula": "Cd3BeSe4", "space_group": "P-43m", "property": "point defect", "of": {"defect": "interstitial Se"}, "method": {"name": "r²SCAN+rVV10 supercell at one k-point, searched from several starting structures in PBEsol, corrected for its size, and set against HSE06's band edges", "program": "VASP 6.6.1, with our DFT code for the band edges and the permittivity, and pydefect 0.10.1 for the correction"}, "notes": ["Charges from +2 to −2 were calculated, in a supercell of 48 atoms whose images lie 10.1 Å apart. There, at one mean-value k-point, away from Γ, VASP relaxed 17 defect structures with PBEsol, and then, with r²SCAN+rVV10, the best at each charge that the defect held. A relaxation stops, often at its first step in the second functional, once it is predicted to gain under 4 meV more in the first or 8 meV in the second, and that gain is counted. One that runs out of steps may have up to 50 meV left. The size correction (after Kumagai and Oba) uses a static permittivity of 9.6.", "The remaining notes are on the crystal's structure and ground state.", "The gap in r²SCAN+rVV10 is typically 20 to 30% too narrow, by our tests."], "caution": "Some of these results are doubtful; see the notes after them.", "values": {"host_band_gap_eV": 2.12, "stable_charges": [1, 0, -2], "transition_levels": [{"charges": "+1/0", "above_valence_band_eV": 0.45, "below_conduction_band_eV": 1.68}, {"charges": "0/-2", "above_valence_band_eV": 1.72, "below_conduction_band_eV": 0.4}], "formation_energy_with_fermi_level_at_valence_band_top_eV": {"+2": 1.47, "+1": 0.97, "0": 1.42, "-2": 4.86}, "formation_energy_with_fermi_level_in_mid_gap_eV": 1.42, "growth_for_these_energies": {"favours_the_defect": "most", "chemical_potentials_from_elements_at_0_K_eV": {"Se": 0.0}, "in_equilibrium_with": ["the phases into which the crystal would decompose, in its place", "elemental Se"]}, "opposite_growth": {"chemical_potentials_from_elements_at_0_K_eV": {"Se": -1.45}, "in_equilibrium_with": ["the phases into which the crystal would decompose, in its place", "elemental Cd", "solid CdSe from the Materials Project"], "adds_to_formation_energy_eV": 1.45}, "unpaired_electrons": {"+1": 1, "0": 0, "-2": 0}}, "structure": {"cell": {"a": 5.855}, "sites": [["Cd", "3c", 0, 0.5, 0.5], ["Be", "1a", 0, 0, 0], ["Se", "4e", 0.2238, 0.2238, 0.2238]], "relaxed_in": "r²SCAN+rVV10", "starting_structure": "a calculated one from the Alexandria database"}, "ground_state": {"method": "r²SCAN+rVV10", "program": "our DFT code", "energy_above_hull_meV_per_atom": 37, "magnetic_order": "none"}, "notes_on_the_results": {"notes": ["Aligned by the mean electrostatic potential, HSE06's valence-band top lies 0.27 eV below r²SCAN+rVV10's, and its conduction-band bottom 0.22 eV above r²SCAN+rVV10's, whose gap is 1.63 eV with the supercell's settings. Unless it is said below, a deep level stays put while those edges move, so its depth changes by that edge's shift.", "The level (0/−2) takes more than one electron at once (negative U), and there the charge −1 lies 0.27 eV higher with its hole self-trapped (and its self-interaction taken out).", "At a charge of −2, it has 6 Cd at 2.69 to 2.82 Å and 4 Se at 3.24 Å. At a charge of 0, it has 1 Se at 2.45 Å and 3 Cd at 2.61 to 2.72 Å, and one Se atom has moved 1.2 Å away from it. At a charge of +1, with one unpaired electron and 63% of the atoms' spin on two Se, it has 1 Se at 2.37 Å and 3 Cd at 2.66 to 2.77 Å, and one Se atom has moved 1.2 Å away from it.", "These energies put the crystal 37 meV per atom above its competing phases of other formulas, so it is taken as level with them, which narrows the chemical potentials' range or fixes them.", "The following capture's numbers are only for information, and aren't settled, since one of its two states is never stable. At a charge of −1 the defect can capture an electron from the conduction-band bottom, which frees 0.67 eV. The atoms then move, by 2.7 amu^½ Å in mass-weighted distance, and give 0.28 eV to phonons, so the emission peaks at 0.40 eV. Of that relaxation, 0.10 eV is the correction for the cell's size, mostly for the ions' polarisation beyond it. The motion and its forces are only those within the cell. By the forces that set off that motion, the phonons' mean energy is 34 meV, and so the Huang–Rhys factor is 8.1. That makes the band 0.23 eV wide at half its height in the cold, and 0.30 eV at 300 K. The two states' parabolas cross 0.14 eV up, which is the classical barrier to capture without light. Any error in HSE06's gap passes into these energies. This capture is at the level (−1/−2), 1.45 eV above the valence-band top and 0.67 eV below the conduction-band bottom. That isn't among the levels above, since the state at a charge of −1 misses being stable by 0.27 eV where it comes nearest. In that state the hole traps itself. 26% of its orbital is on one Se, with 38% in all on three more Se nearby. The first Se's 6 bonds to Cd, of 2.69 to 2.82 Å, lengthen by between 0.02 and 0.09 Å.", "With the Fermi level at the valence-band top, the formation energy is 3.41 eV at a charge of −1. By these runs that charge is never stable.", "At a charge of +2, where it isn't stable, the last carriers may be the band's own, which only so small a cell holds near the defect. Each charge's spin was chosen at a k-point that splits degenerate levels, and in PBEsol unless another came close there, so a higher one may be the true one. Only its likeliest places were calculated, so a lower one may have been missed. Only the nearest neighbours are listed, so longer bonds may be left out."], "on_the_method": {"known_error": "This sort of defect wasn't checked systematically, but donors' levels deeper than 0.1 eV were 0.4 eV from measured ones on average, and anion vacancies' 0.6 eV; formation energies were 0.5 eV off for Schottky and Frenkel pairs, nearly all in halides, and a like calculation of neutral oxygen vacancies was 0.8 eV off."}}, "run_times": {"this_property": ["Our DFT code, r²SCAN single point, 2 runs (8 atoms): 6 s (54 k-points) and 11 s (256 k-points) on 4 vCPUs (AMD EPYC).", "Our DFT code, r²SCAN single point with band energies, 2 runs (8 atoms, 54 k-points): 7 s (bands at 6 k-points) and 8 s (bands at 19 k-points) on 4 vCPUs (AMD EPYC).", "Our DFT code, HSE06 single point with band energies (8 atoms, 54 k-points, bands at 1 k-point): 24 s on 16 vCPUs (AMD EPYC).", "Our DFT code, r²SCAN single point with band energies (8 atoms, 5×5×5 k-mesh, bands at 4 k-points): 7 s on 4 vCPUs (AMD EPYC).", "Our DFT code, r²SCAN DFPT Γ-point phonons, permittivity and Born charges with their ground state (8 atoms, 5×5×5 k-mesh, further k-points of its own for the field's response): 39 s on 16 vCPUs (AMD EPYC).", "pydefect, finite-size charge corrections, 25 runs: 2 to 4 s each on 4 vCPUs (AMD EPYC), summing to 56 s.", "Its runs, timed or not, include those on the perfect crystal, and any on an element, but not those behind its hull of competing phases."]}}